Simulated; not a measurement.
{"formula": "C8H20BNaO4", "space_group": "P2_12_12", "property": "band gap", "method": {"name": "HSE06, without phonons or spin–orbit coupling, but for the values that name the coupling", "program": "dft"}, "notes": ["Coordinates of k are in the reciprocal axes of the conventional cell."], "values": {"band_gap_eV": 6.39, "gap_type": "indirect", "valence_top_at": "zone-boundary point k = (0.5, 0.5, 0)", "conduction_bottom_at": "Γ", "least_direct_gap_eV": 6.42, "least_direct_gap_at": "Γ", "band_gap_with_spin_orbit_eV": 6.39}, "structure": {"cell": {"a": 7.314, "b": 14.923, "c": 5.731}, "sites": [["Na", "2a", 0, 0, 0.2377], ["H", "4c", 0.0425, 0.3021, 0.0833], ["H", "4c", 0.0773, 0.1865, 0.7308], ["H", "4c", 0.1181, 0.3743, 0.8584], ["H", "4c", 0.0826, 0.6292, 0.5438], ["H", "4c", 0.1166, 0.4533, 0.2463], ["H", "4c", 0.1252, 0.7376, 0.43], ["H", "4c", 0.2378, 0.1953, 0.341], ["H", "4c", 0.2301, 0.8724, 0.6429], ["H", "4c", 0.2683, 0.2927, 0.9747], ["H", "4c", 0.2537, 0.1163, 0.8349], ["B", "2a", 0, 0, 0.7371], ["C", "4c", 0.1596, 0.34, 0.0184], ["C", "4c", 0.1795, 0.1367, 0.6765], ["C", "4c", 0.1899, 0.6772, 0.4989], ["C", "4c", 0.227, 0.4069, 0.1969], ["O", "4c", 0.0923, 0.0617, 0.5759], ["O", "4c", 0.1251, 0.9549, 0.8992]], "relaxed_in": "r²SCAN+rVV10", "starting_structure": "a measured one from the Crystallography Open Database"}, "ground_state": {"method": "r²SCAN+rVV10", "program": "dft", "energy_above_hull_meV_per_atom": 108, "band_gap_eV": 5.18, "magnetic_order": "none"}, "notes_on_the_results": {"notes": ["Spin–orbit coupling doesn't change the gap in r²SCAN on this structure, and so is taken not to change HSE06's.", "The remaining notes are on the crystal's structure and ground state.", "Its volume ends 7% smaller than in the measured structure from which it began. The calculation leaves out thermal and zero-point expansion."], "on_the_method": {"known_error": "In our tests on 19 crystals other than halides to which it gave over 6 eV, HSE06 missed the measured gap, mostly an edge of absorption, by 0.65 eV on average, and was usually too narrow."}}, "run_times": {"this_property": ["HSE06 single point with band energies (68 atoms, 8 k-points, bands at 4 k-points): 42 s on 16 vCPUs (AMD EPYC).", "r²SCAN single point, 2 runs (68 atoms): 12 s (18 k-points) and 21 s (60 k-points) on 16 vCPUs (AMD EPYC).", "r²SCAN single point with band energies, 2 runs (68 atoms, 18 k-points): 16 s (bands at 9 k-points) and 24 s (bands at 37 k-points) on 16 vCPUs (AMD EPYC).", "r²SCAN+SOC single point with band energies (68 atoms, 18 k-points, with a search for the band edges over many further k-points): 2.7 min on 16 vCPUs (AMD EPYC).", "Together these used 74 vCPU-minutes.", "Of these, the runs added for a study of the band edges with spin–orbit coupling (methods run: r²SCAN, r²SCAN+SOC) used 62 vCPU-minutes.", "A calculation may also rest on runs that weren't added for it."]}}